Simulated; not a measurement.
{"formula": "Ta2Mn3Sn", "space_group": "P6_3/mmc", "property": "electric field gradients and quadrupole couplings", "method": {"name": "r²SCAN", "program": "dft", "known_error": "In our tests on 74 crystals, none a known magnet or with a U, 83 quadrupole couplings lay typically 10% from the measured ones, but small ones can be far off, and in four salts with nearly degenerate d orbitals Fe's Mössbauer splittings were mostly 1.6 to 3 times too large."}, "notes": ["The gradients are for atoms at rest. Vzz is the tensor's principal value of largest size. A coupling is the size of eQVzz/h, for the isotope's tabulated quadrupole moment Q (Stone, IAEA, INDC(NDS)-0833, 2021).", "Spin–orbit coupling is left out, which can move the gradients at and beside Ta and Sn. In our tests it moved some heavy elements' by next to nothing, and Bi's in Bi₂Se₃ by over half.", "The remaining notes are on the crystal's structure and ground state.", "r²SCAN puts grey tin, the reference for Sn, about 0.1 eV per atom too far below white tin, the metal (against the real difference in Mehl et al., arXiv:2010.07168). So a metal's formation energy can be about 0.1 eV too high for each Sn atom, as our fit to measured intermetallics also finds, with a wide scatter. That changes its energy above the hull only where elemental Sn is a competing phase.", "A non-collinear magnetic order, of which none was calculated, may be lower.", "r²SCAN can give a metal moments that are too large, or that the real one lacks, and can choose the wrong order.", "r²SCAN's large moments on Mn made several metals' volumes over 5% too large in our tests."], "caution": "Some of these results are doubtful; see the notes after them.", "structure": {"cell": {"a": 5.099, "c": 8.445}, "sites": [["Ta", "4f", "1/3", "2/3", 0.0666], ["Mn", "6h", 0.823, 0.646, 0.25], ["Sn", "2a", 0, 0, 0]], "relaxed_in": "r²SCAN", "starting_structure": "a guess, made by putting other elements into a structure that a learned potential had relaxed, and scaling its cell"}, "values": {"sites": {"Ta": {"Vzz_1e21_V_per_m2": 8.7, "asymmetry": 0.95, "isotope": "181Ta", "quadrupole_coupling_size_MHz": 667, "highest_NQR_line_MHz": 129}, "Mn": {"Vzz_1e21_V_per_m2": 2.57, "asymmetry": 0.35, "isotope": "55Mn", "quadrupole_coupling_size_MHz": 20.5, "highest_NQR_line_MHz": 6.0}, "Sn": {"Vzz_1e21_V_per_m2": -6.91, "asymmetry": 0.91}}}, "ground_state": {"method": "r²SCAN", "program": "dft", "energy_above_hull_meV_per_atom": 56, "magnetic_order": "antiferromagnetic"}, "notes_on_the_results": {"notes": ["By Löwdin's projections, Mn's d orbitals hold 5.71 electrons, and dxy + dx²−y² − (dxz + dyz)/2 − dz² is +0.05, with z along the axis of Vzz. These counts move charge from anions to cations, so they compare only between sites with like neighbours, and to about 0.03 electron. A positive imbalance makes Vzz more positive, but uneven p orbitals, which aren't counted, often outweigh it.", "At Ta and Sn, a coarser mesh of k-points may change the gradient by up to a quarter, or by 0.04 × 10²¹ V/m² where it is small.", "The gradients are those of the magnetic state, whose order, uneven filling of the orbitals or slight distortion can give a site a gradient or an asymmetry that the structure's symmetry forbids. Where it makes a site's atoms differ, the largest is given. Vzz runs from −2.02 to +2.57 at Mn. An NQR line leaves out the hyperfine field of that order, which would split it.", "Where the asymmetry is near 1, Vzz's sign and axis say little.", "The remaining notes are on the crystal's structure and ground state.", "In its magnetic order, a distortion strains the crystal by up to 0.7% and shifts atoms by up to 0.08 Å, which is averaged out in the structure that is given."]}, "run_times": {"this_property": ["r²SCAN single point with electric field gradients, 2 runs (24 atoms, spin-polarised): 41 s (224 k-points) and 4.5 min (540 k-points) on 16 vCPUs.", "r²SCAN single point (24 atoms, 224 k-points, spin-polarised): 2.0 min on 16 vCPUs (Intel Xeon).", "Together these used 1.9 vCPU-hours."]}}